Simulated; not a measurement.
{"formula": "VSbS2", "space_group": "C2/c", "property": "magnetic moments under pressure", "method": {"name": "r²SCAN, from cells of slightly less and more volume with the shape and atoms relaxed, at 0 K", "program": "dft", "known_error": "In our tests of r²SCAN on three strongly magnetic metals, the net moment's fall with pressure was within 12% of the measured one in two of them, but three times too small in YFe₂, and in 29 crystals whose d ln m/d ln V was 1 or more, another meta-GGA found no magnetic order in half, and typically differed by a factor of two in the rest."}, "notes": ["The values leave out spin–orbit coupling.", "The remaining notes are on the crystal's structure and ground state.", "Without a U, r²SCAN can turn an insulating sulfide or selenide with moments into a metal, as r²SCAN did GaV₄S₈ in our tests, though most such metals had no gap in HSE06 either.", "r²SCAN can give a metal moments that are too large, or that the real one lacks, and can choose the wrong order."], "caution": "The crystal's structure or ground state is in some doubt; see the notes after the results.", "structure": {"cell": {"a": 16.488, "b": 3.354, "c": 6.075, "beta": 98.66}, "sites": [["V", "4c", 0.25, 0.25, 0], ["Sb", "4e", 0, 0.1425, 0.25], ["S", "8f", 0.1656, 0.2438, 0.2985]], "relaxed_in": "r²SCAN", "starting_structure": "a calculated one from the Alexandria database"}, "values": {"log_moment_slope_with_log_volume": 0.57, "hydrostatic_bulk_modulus_GPa": 67.5}, "ground_state": {"method": "r²SCAN", "program": "dft", "energy_above_hull_meV_per_atom": 83, "magnetic_order": "antiferromagnetic"}, "notes_on_the_results": {"notes": ["With 2% less and more volume (steps of 0.02 in ln V), and the shape and atoms relaxed, in the same magnetic order, the pressure changes by +1.40 and −1.30 GPa, which is a bulk modulus of 67.5 GPa. Each 1% of volume changes a by 0.17%, b by 0.39% and c by 0.42%, and the angles too.", "The integral of the spin density's size, which is 0.52 μB per atom, changes by −1.22% when squeezed and by +1.06% when stretched, so d ln m/d ln V is 0.57.", "The remaining notes are on the crystal's structure and ground state.", "Against the structure on which the magnetic orders were first compared, the lowest one's relaxation strains the crystal by up to 3.0% and shifts atoms by up to 0.05 Å."]}, "run_times": {"this_property": ["r²SCAN relaxation in a fixed cell, 9 runs (8 atoms, 600 k-points, spin-polarised): from 62 s (3 steps) to 2.1 min (4 steps) on 16 vCPUs (Intel Xeon), summing to 13 min."]}}